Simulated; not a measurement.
{"formula": "Yb3Pt4", "space_group": "R-3", "property": "plasma frequency and Fermi velocity", "method": {"name": "r²SCAN", "program": "The DFT code and BoltzTraP2 26.3.1", "known_error": "In our tests on 28 metals, its plasma frequencies missed the measured ones by 13% in the median and were mostly too high, most of all in the magnets Fe and FeSn, at 1.7 and 2.6 times the measured."}, "notes": ["The sums over the Fermi surface are at 300 K, without spin–orbit coupling, averaged over magnetic domains. The plasma frequency is Drude's, unscreened. All electrons are taken to have one mean free path λ, which isn't calculated. Correlations that make electrons heavier are left out.", "These are the figures of the magnetic order that is given, and can change much with that order.", "The remaining notes are on the crystal's structure and ground state.", "r²SCAN binds trivalent Yb too weakly, by about 0.6 eV for each Yb atom beyond its usual error, and divalent YbCl₂ by 0.4, in our tests against measurement. It also puts Yb's filled 4f levels too high, which narrows the gap of a compound of divalent Yb or closes it.", "r²SCAN can give a metal moments that are too large, or that the real one lacks, and can choose the wrong order."], "caution": "Some of these results are doubtful; see the notes after them.", "values": {"plasma_frequency_eV": 1.24, "rms_fermi_velocity_1e5_m_per_s": 0.68, "resistivity_times_mean_free_path_1e-16_ohm_m2": 31.5, "lowest_plasma_frequency_eV": 1.11, "highest_plasma_frequency_eV": 1.48, "resistivity_times_mean_free_path_along_best_axis_1e-16_ohm_m2": 25.6, "resistivity_times_mean_free_path_along_worst_axis_1e-16_ohm_m2": 35.7}, "structure": {"cell": {"a": 13.082, "c": 5.644}, "sites": [["Yb", "18f", 0.0443, 0.2107, 0.2362], ["Pt", "3a", 0, 0, 0], ["Pt", "3b", 0, 0, 0.5], ["Pt", "18f", 0.0543, 0.274, 0.719]], "relaxed_in": "r²SCAN", "starting_structure": "a measured one from the Crystallography Open Database"}, "ground_state": {"method": "r²SCAN", "program": "dft", "energy_above_hull_meV_per_atom": 65, "magnetic_order": "antiferromagnetic", "kind_of_order_is_decided_in_this_method": false}, "notes_on_the_results": {"notes": ["The plasma frequency is 1.11 eV in the ab plane and 1.48 along c, with a root mean square of 1.24. On their own k-mesh, these sums have 2.54 states per eV and atom at the Fermi level.", "The resistivity times λ is 35.7 × 10⁻¹⁶ Ω m² in the ab plane and 25.6 along c, with a harmonic mean of 31.5.", "These figures aren't quite converged: between the two densest k-meshes that were used, the lowest, the middle and the highest plasma frequency differ by 0.04, 0.04 and 0.04 eV, and their root mean square by 3%.", "A check of the slopes at some points suggests that the interpolation makes the plasma frequency about 3% too low.", "The remaining notes are on the crystal's structure and ground state.", "The magnetic order is undecided, since the lowest states are too close to rank with confidence."]}, "run_times": {"this_property": ["r²SCAN single point with band energies, 65 runs (28 atoms, 160 k-points, spin-polarised): from 2.0 min (bands at 105 k-points) to 11 min (bands at 108 k-points) on 16 vCPUs, summing to 5.0 h.", "BoltzTraP2, band interpolation and Boltzmann transport, 4 runs (28 atoms, 34 bands): from 6 s (71 irreducible k-points) to 17 s (1,483 irreducible k-points) on 4 vCPUs (AMD EPYC), summing to 41 s.", "BoltzTraP2, band interpolation and Boltzmann transport (28 atoms, 34 bands, 4,105 irreducible k-points): 54 s on 32 vCPUs (AMD EPYC).", "Together these used 80 vCPU-hours."]}}